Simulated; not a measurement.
{"property": "how strain changes a hop's barrier", "host": "fcc Au", "formula": "Au", "defect": "an interstitial B", "symbol": "B_i", "method": "Plane-wave PAW DFT, in a supercell of 108 sites with 4×4×4 k-points, Methfessel–Paxton smearing of 0.2 eV and the defect's own symmetry, at 0 K and without vibrations, dispersion or spin–orbit coupling. The starts are the lowest form and the highest saddle of the lowest path for long-range travel that a search with elastic bands had found in r²SCAN, without strain and with an older build. PBEsol relaxed the atoms to 0.005 eV/Å without strain, and to 0.01 at each strain of the series. The saddle, to twice those forces, came from a minimum-mode search on 2×2×2 k-points that tested its curvature and order once but not its ends, and was mostly followed by relaxations across that mode and our own Newton steps along it. r²SCAN and RPBE each moved the atoms again, without strain. Each method has its own lattice and elastic constants, and its cutoff's middle is 390 eV in PBEsol, 450 eV in r²SCAN and 390 eV in RPBE. Each relaxed cell was searched for lower electronic states of that symmetry. A strained one starts from the unstrained structure and magnetic order, so another form may come lower under strain. Dipoles come from the stress less the perfect supercell's, averaged over the defect's own symmetry.", "known_error": "This kind missed its check against measurements. The main methods missed five measured migration volumes, all small and four of them in metals, by 93% of their mean size on average, and one in its sign. PBEsol came within 15% on average of ten activation volumes of diffusion in Cu, Ag, Au and Al, but those are mostly the vacancy's formation. Five interstitials' anisotropies at rest in bcc metals came within 4% on average, though four were measured only as one range. No compound or saddle's anisotropy was checked. The k-mesh suits the barrier and the migration volume, in which its error mostly cancels, but is coarse for each state's own relaxation volume and dipole. ", "definitions": "Strain and stress are positive in tension. The conventional cell's a lies along x and its b in the plane of x and y, and tensors are listed as xx, yy, zz, yz, xz and xy. The elastic dipole is minus the formation energy's slope in the strain, with the atoms' chemical potentials fixed. The relaxation volume is that energy's slope in the pressure, where 1 Å³ is 6.24 meV/GPa. It's the crystal's change of volume at a fixed number of sites. An atom's listed neighbours are only its nearest, and may leave out bonds that are over about a tenth longer. The barrier is the saddle's energy over the lowest form's, which needn't lie beside it, and leaves out the defect's formation. The migration dipole is the saddle's less the mean over the lowest form's orientations, and a positive migration volume means that pressure raises the barrier. Under biaxial strain the crystal is a film on the named plane with a free face, and under uniaxial stress a bar along the named direction with free sides, both by linear elasticity. Slopes are for the printed orientation under each equivalent plane or direction. The series takes at each sign the one that lowers the energy most, as if the defect could turn, and does so for the form and the saddle separately, so it gives the easiest copy of this hop, which needn't be enough for long-range travel. The barrier's slopes hold only while a strain splits the lowest form's orientations by less than kT.", "notes": ["The series has no value for the saddle at a biaxial strain of +2%, since its run didn't finish."], "host_crystal": {"space_group": "Fm-3m", "a_b_c_Å": {"PBEsol": [4.083, 4.083, 4.083], "r²SCAN": [4.124, 4.124, 4.124], "RPBE": [4.198, 4.198, 4.198]}, "volume_per_atom_Å3": {"PBEsol": 17.01, "r²SCAN": 17.54, "RPBE": 18.5}, "bulk_modulus_GPa": {"PBEsol": 175, "r²SCAN": 154, "RPBE": 121}, "elastic_constants_in_PBEsol_GPa": {"C11": 193, "C12": 166, "C44": 34}}, "lowest_form": {"structure_in_PBEsol": {"point_group_within_0.04_Å": "m-3m", "in_words": "One B lies between the sites, with 6 Au at 2.15 Å.", "nearest_atoms_Å": ["B 0.00 0.00 0.00", "Au -2.15 0.00 0.00", "Au 0.00 2.15 0.00", "Au 0.00 0.00 2.15", "Au 0.00 0.00 -2.15", "Au 0.00 -2.15 0.00", "Au 2.15 0.00 0.00"]}, "Bader_charges_and_volumes_in_PBEsol": "B +0.50 e and 5.4 Å³", "elastic_dipole_eV": {"PBEsol": [10.5, 10.5, 10.5, 0.0, 0.0, 0.0], "r²SCAN": [9.8, 9.8, 9.8, 0.0, 0.0, 0.0], "RPBE": [8.3, 8.3, 8.3, 0.0, 0.0, 0.0]}, "relaxation_volume_Å3": {"PBEsol": 9.6, "r²SCAN": 10.1, "RPBE": 10.9}}, "saddle": {"structure_in_PBEsol": {"point_group_within_0.04_Å": "3m", "in_words": "One B lies between the sites, with 3 Au at 2.02 Å and 1 Au at 2.20 Å. The host's other largest moves are Au by 0.36 Å, Au by 0.36 Å and Au by 0.36 Å.", "nearest_atoms_Å": ["B 0.00 0.00 0.00", "Au -0.87 1.60 0.87", "Au -0.87 -0.87 -1.60", "Au 1.60 -0.87 0.87", "Au 1.27 1.27 -1.27"]}, "Bader_charges_and_volumes_in_PBEsol": "B +0.73 e and 5.8 Å³", "elastic_dipole_eV": {"PBEsol": [13.8, 13.8, 13.8, 2.4, 2.4, -2.4], "r²SCAN": [12.8, 12.8, 12.8, 2.6, 2.6, -2.6], "RPBE": [10.9, 10.9, 10.9, 2.3, 2.3, -2.3]}, "relaxation_volume_Å3": {"PBEsol": 12.6, "r²SCAN": 13.3, "RPBE": 14.4}}, "hop": {"largest_moves_between_its_ends": "B by (1.0, 1.0, -1.0) Å", "barrier_eV": {"PBEsol": 0.76, "r²SCAN": 0.61, "RPBE": 0.6}, "migration_dipole_eV": {"PBEsol": [3.3, 3.3, 3.3, 2.4, 2.4, -2.4], "r²SCAN": [3.0, 3.0, 3.0, 2.6, 2.6, -2.6], "RPBE": [2.6, 2.6, 2.6, 2.3, 2.3, -2.3]}, "migration_volume_Å3": {"PBEsol": 3.0, "r²SCAN": 3.2, "RPBE": 3.4}, "slopes_of_the_barrier": {"meV_per_%_of_biaxial_strain": {"(1 1 1), (1 -1 -1), (1 -1 1)": {"PBEsol": 18, "r²SCAN": 26, "RPBE": 23}, "(1 1 -1)": {"PBEsol": -135, "r²SCAN": -142, "RPBE": -128}}, "meV_per_%_of_strain_under_uniaxial_stress": {"[1 0 0], [0 1 0], [0 0 1]": {"PBEsol": -2, "r²SCAN": -2, "RPBE": -2}}}, "classical_rates_with_an_assumed_prefactor_of_1e13_per_s": {"at_400_°C": {"log10_of_hops_per_s": {"PBEsol": 7.3, "r²SCAN": 8.4, "RPBE": 8.5}, "factor_at_1_GPa_of_pressure": {"PBEsol": 0.72, "r²SCAN": 0.71, "RPBE": 0.69}, "range_of_the_methods_in_decades": 1.2}}}, "agreement_of_the_methods": "Each of the defect's volumes and slopes has 3 methods. Of the 5 that aren't close to zero, they agree on every sign, and their range is a median 12% of the largest size.", "series_in_PBEsol": {"hydrostatic_pressure": {"volume_change_%": [-1.5, 0.0, 1.5], "pressure_GPa": [2.75, 0.0, -2.5], "lowest_form": {"mean_distance_from_B_to_its_6_nearest_Au_Å": [2.142, 2.151, 2.16]}, "saddle": {"mean_distance_from_B_to_its_4_nearest_Au_Å": [2.053, 2.067, 2.079]}, "barrier_eV": [0.807, 0.757, 0.708]}, "biaxial_strain_on_(1 1 1)_unless_another_is_named": {"strain_%": [-2.0, -1.0, 0.0, 1.0, 2.0], "stress_GPa": [-4.1, -1.83, 0.0, 1.45, 2.59], "volume_change_per_unit_strain": 0.62, "lowest_form": {"mean_distance_from_B_to_its_6_nearest_Au_Å": [2.147, 2.148, 2.151, 2.155, 2.161]}, "saddle": {"plane": ["(1 1 1)", "(1 1 1)", null, "(1 1 -1)", null], "mean_distance_from_B_to_its_4_nearest_Au_Å": [2.059, 2.059, 2.067, 2.049, null]}, "barrier_eV": [0.674, 0.726, 0.757, 0.643, null]}, "uniaxial_stress_along_[1 0 0]_unless_another_is_named": {"strain_%": [-1.0, 0.0, 1.0], "stress_GPa": [-0.35, 0.0, 0.42], "volume_change_per_unit_strain": 0.07, "lowest_form": {"mean_distance_from_B_to_its_6_nearest_Au_Å": [2.151, 2.151, 2.152]}, "saddle": {"mean_distance_from_B_to_its_4_nearest_Au_Å": [2.067, 2.067, 2.067]}, "barrier_eV": [0.753, 0.757, 0.748]}}, "run_times": ["PBEsol relaxation and search for lower states of the perfect supercell, in the DFT code (108 atoms): 73 s on 32 vCPUs (AMD EPYC).", "PBEsol relaxation and search for lower states, in the DFT code (109 atoms): 164 s on 32 vCPUs (AMD EPYC 9755).", "PBEsol relaxations and searches for lower states under strain of the perfect supercell, in the DFT code, 4 runs (108 atoms): 229 to 505 s each on 32 vCPUs (AMD EPYC, Intel Xeon).", "PBEsol relaxations and searches for lower states under strain, in the DFT code, 3 runs (109 atoms): 607 to 1,643 s each on 32 vCPUs (Intel Xeon).", "PBEsol saddle search, in the DFT code (109 atoms): 804 s on 32 vCPUs (AMD EPYC 9755).", "PBEsol saddle search and search for lower states, in the DFT code (109 atoms): 232 s on 32 vCPUs (AMD EPYC).", "PBEsol saddle searches and searches for lower states under strain, in the DFT code, 3 runs (109 atoms): 1,394 to 16,971 s each on 32 vCPUs (Intel Xeon).", "r²SCAN relaxation and search for lower states of the perfect supercell, in the DFT code (108 atoms): 88 s on 32 vCPUs (AMD EPYC).", "r²SCAN relaxation and search for lower states, in the DFT code (109 atoms): 183 s on 32 vCPUs (AMD EPYC 9755).", "r²SCAN saddle search and search for lower states, in the DFT code (109 atoms): 2,811 s on 32 vCPUs (AMD EPYC).", "RPBE relaxation and search for lower states of the perfect supercell, in the DFT code (108 atoms): 39 s on 32 vCPUs (AMD EPYC).", "RPBE relaxation and search for lower states, in the DFT code (109 atoms): 84 s on 32 vCPUs (Intel Xeon).", "RPBE saddle search and search for lower states, in the DFT code (109 atoms): 771 s on 32 vCPUs (Intel Xeon)."]}